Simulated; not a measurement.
{"formula": "Zn2InAs2", "space_group": "P-3m1", "property": "electric field gradients and quadrupole couplings", "method": {"name": "r²SCAN", "program": "dft", "known_error": "In our tests on 74 crystals, 83 quadrupole couplings of various elements lay typically 10% from the measured ones, and within 25% four times in five, though small ones can be far off."}, "notes": ["The gradients are for atoms at rest. Vzz is the tensor's principal value of largest size. A coupling is the size of eQVzz/h, for the isotope's tabulated quadrupole moment Q (Stone, IAEA, INDC(NDS)-0833, 2021).", "Spin–orbit coupling is left out, which can move the gradients at and beside In. In our tests it moved some heavy elements' by next to nothing, and Bi's in Bi₂Se₃ by over half."], "caution": "Some of these results are doubtful; see the notes after them.", "values": {"sites": {"Zn": {"Vzz_1e21_V_per_m2": 1.56, "asymmetry": 0.0, "isotope": "67Zn", "quadrupole_coupling_size_MHz": 4.59, "highest_NQR_line_MHz": 1.38}, "In": {"Vzz_1e21_V_per_m2": 0.43, "asymmetry": 0.0, "isotope": "115In", "quadrupole_coupling_size_MHz": 8.05, "highest_NQR_line_MHz": 1.34}, "As": {"Vzz_1e21_V_per_m2": 4.18, "asymmetry": 0.0, "Vzz_axis": "along c (towards a neighbouring Zn)", "isotope": "75As", "quadrupole_coupling_size_MHz": 31.5, "highest_NQR_line_MHz": 15.7}}}, "structure": {"cell": {"a": 4.114, "c": 7.078}, "sites": [["Zn", "2d", "1/3", "2/3", 0.3792], ["In", "1a", 0, 0, 0], ["As", "2d", "1/3", "2/3", 0.7472]], "relaxed_in": "r²SCAN", "starting_structure": "a calculated one from the Alexandria database"}, "ground_state": {"method": "r²SCAN", "program": "dft", "energy_above_hull_meV_per_atom": 90, "magnetic_order": "none"}, "notes_on_the_results": {"notes": ["By Löwdin's projections, As's p orbital along the axis of Vzz holds 1.40 electrons, and the two across it 1.44 each on average. These counts move charge from anions to cations, so they compare only between sites with like neighbours, and to about 0.03 electron. In our tests an imbalance of under 0.2 electron followed the gradient poorly.", "At Zn and In, a coarser mesh of k-points may change the gradient by up to a quarter, or by 0.04 × 10²¹ V/m² where it is small."]}, "run_times": {"this_property": ["r²SCAN single point with electric field gradients (5 atoms, 4,356 k-points): 12 s on 16 vCPUs (AMD EPYC).", "r²SCAN single point with electric field gradients (5 atoms, 2,187 k-points): 23 s on 4 vCPUs (Intel Xeon).", "r²SCAN single point (5 atoms, 1,029 k-points): 16 s on 4 vCPUs (AMD EPYC).", "Together these used 5.8 vCPU-minutes."]}}